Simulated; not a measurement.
{"fragment": "BHCl2", "formula": "BHCl2", "face": "Mo(110)", "about": "Part of a network of reactions for the thermal atomic layer deposition of Mo on itself. The slab was cut from the crystal at rev-vdW-DF2's lattice (a = 3.149 Å), and is 6.7 Å thick, with its lowest 50% of atoms held. In rev-vdW-DF2's tests of this slab with Cl, CO and an adatom, a finer k-mesh than the energies' moved an energy of adsorption by up to 0.03 eV (1.5%), a wider cell (where the site was the same) by 0.02 eV (0.8%), and more held layers by 0.02 eV (0.9%), where the percentages are of those energies' mean size. ", "method": "Plane-wave PAW DFT. rev-vdW-DF2 made the structures and vibrations, from starts that learned potentials proposed, and r²SCAN+rVV10, optB88-vdW and RPBE are single points on those structures. optB88-vdW is close kin to rev-vdW-DF2, so their agreement shows little, and RPBE has no dispersion, so it binds large fragments too weakly. A star marks what is adsorbed. Each fragment is alone in its cell on a clean face, where a film that grows is crowded and rough. Energies are electronic, with no zero-point energy unless they say so. The slab is Mo64, with its lowest 32 atoms held, in a cell of 1.12 nm² by 22.5 Å, with a dipole correction. Its k-mesh is 2×2 shifted for structures and 3×3 for energies, which are extrapolated from a Gaussian smearing of 0.2 eV. Each energy had a search for lower electronic states. rev-vdW-DF2's also tested for a magnet, and the other methods have spin only where it found one. Free molecules and solids were relaxed in rev-vdW-DF2 too, in cells and meshes of their own, and each method has one cutoff for them and the slab. Atoms count as bonded within 1.22 times the sum of their covalent radii plus 0.1 Å, and hollows of different stacking aren't told apart. Wavenumbers are with the slab held still, so by the reduced mass the stretch of a bond to one of its atoms is too low, by up to about half where that atom is much the lighter.", "search": "The learned potential PET-MAD relaxed 112 starts, which were made by docking it at random sites. It then tried 64 changes to the lowest. Another learned potential relaxed 144 more starts. DFT relaxed 4 of the proposed structures.", "known_errors": ["Against 9 binding energies of H, O and small molecules on Ru, Rh and Ir, derived from measurements, the mean absolute error was 0.33 eV (29% of the mean size) in rev-vdW-DF2, 0.49 (43%) in r²SCAN+rVV10, 0.33 (29%) in optB88-vdW and 0.29 (25%) in RPBE. In rev-vdW-DF2, all of them were too strong. RPBE's error is mostly that of NH₃ and two alkanes, which it binds too weakly or not at all. In rev-vdW-DF2, 7 differences between them of over 0.2 eV (0.61 on average) were 25% off, and 100% had the right sign. So rev-vdW-DF2 missed our pass mark (0.2 eV and 25%, with differences under 50% off and 85% right in sign). Trends between faces are barely tested. No measured case had a halogen, a precursor or a large ligand, or was on Mo or a compound.", "A random 75 early fragments were searched again, about three times as hard and from another seed. In rev-vdW-DF2 that found a state over 0.1 eV lower (3% of a mean formation energy) in 6 of them, by at most 0.8 eV. The larger ones among them had had about 50 to 65 starts on PET-MAD, where later ones have 112."], "first_starts_that_became_something_else_on_PET-MAD": {"BHCl* + Cl*": 15, "BH* + 2 Cl*": 9, "BCl2* + H*": 1}, "adsorption_energy_eV": {"reaction": "BHCl2(g) → BHCl2*", "rev-vdW-DF2": -2.41, "r²SCAN+rVV10": -2.64, "optB88-vdW": -2.32, "RPBE": -1.43, "range": "1.21 eV, 55% of their mean size (0.32 eV without RPBE)", "signs": "agree"}, "formation_energy_eV": {"reaction": "2 HCl(g) + BH3(g) → BHCl2* + 2 H2(g)", "rev-vdW-DF2": -4.19, "r²SCAN+rVV10": -4.41, "optB88-vdW": -4.1, "RPBE": -3.05, "range": "1.36 eV, 35% of their mean size (0.31 eV without RPBE)", "signs": "agree"}, "desorption": {"about": "Whole, by detailed balance with an ideal gas, assuming that every collision sticks with no barrier, on 15 sites a nm². It may react sooner. The adsorbate's atoms vibrate harmonically on a rigid slab, with imaginary modes and those under 50 cm⁻¹ raised to that, which understates the entropy of what is loosely bound.", "°C": [200, 300, 400], "rev-vdW-DF2_zero_point_change_on_adsorbing_eV": 0.0, "free_energy_of_adsorption_at_10_Pa_eV": {"rev-vdW-DF2": [-1.12, -0.86, -0.6], "r²SCAN+rVV10": [-1.35, -1.09, -0.83], "optB88-vdW": [-1.03, -0.77, -0.51], "RPBE": [-0.14, 0.12, 0.38]}, "log10_rate_constant_per_s": {"rev-vdW-DF2": [-8.0, -3.6, -0.6], "r²SCAN+rVV10": [-10.5, -5.7, -2.3], "optB88-vdW": [-7.0, -2.8, 0.1], "RPBE": [2.5, 5.0, 6.7], "range": [13.0, 10.7, 9.0], "range_without_RPBE": [3.5, 2.9, 2.4]}}, "in_rev-vdW-DF2": {"bonded": "Cl to 1 Mo (×2); B to 3 Mo; H to 1 Mo", "bonds_to_the_slab_Å": {"Cl1–Mo(s)": [2.53], "B2–Mo(s)": [2.3, 2.49, 2.49], "H3–Mo(s)": [1.96], "Cl4–Mo(s)": [2.53]}, "own_bonds_Å": {"Cl1–B2": 1.89, "B2–H3": 1.28, "B2–Cl4": 1.89}, "bader_charge_e": -0.82, "bader_charges_e": {"Cl1": -0.63, "B2": 0.95, "H3": -0.51, "Cl4": -0.63}, "work_function_eV": {"clean": 4.84, "with_it": 4.67}, "d_band_centre_of_the_bonded_atoms_when_clean_eV": -0.21, "largest_move_of_a_slab_atom_Å": 0.1, "wavenumbers_cm-1": "57 91 124 190 206 253 348 565 568 805 1203 1939", "poses_and_their_eV_above_it_on_the_structures_mesh": [["Cl to 2 Mo; B to 3 Mo; H to 1 Mo; Cl to 1 Mo", -0.01], ["Cl to 1 Mo (×2); B to 3 Mo; H to 1 Mo", 0.0]], "structure_Å": "Cl1 0.00 0.00 2.62; B2 -1.47 -0.85 1.79; H3 -2.50 -0.12 1.98; Cl4 -1.78 -2.52 2.62; Mo(s) 0.17 -0.06 0.09; Mo(s) -1.66 -2.66 0.09; Mo(s) -2.66 -0.01 0.02"}, "run_times": ["a search for a fragment's poses with the learned potential PET-MAD (68 atoms): 369 s on 16 vCPUs (AMD EPYC).", "relaxations with a learned potential, and not DFT (68 atoms): 9 s on one shared H100.", "rev-vdW-DF2 relaxation of a slab, 5 runs (64 to 68 atoms): 29 to 121 s each on 16 vCPUs (AMD EPYC).", "rev-vdW-DF2 single point on a slab, with a search for lower electronic states, 4 runs (64 to 68 atoms): 19 to 375 s each on 16 vCPUs (AMD EPYC).", "r²SCAN+rVV10 single point on a slab, with a search for lower electronic states, 2 runs (64 to 68 atoms): 123 to 203 s each on 16 vCPUs (AMD EPYC).", "optB88-vdW single point on a slab, with a search for lower electronic states, 2 runs (64 to 68 atoms): 37 to 68 s each on 16 vCPUs (AMD EPYC).", "RPBE single point on a slab, with a search for lower electronic states, 2 runs (64 to 68 atoms): 32 to 50 s each on 16 vCPUs (AMD EPYC).", "rev-vdW-DF2 force constants of an adsorbate by finite differences in the DFT code (68 atoms): 423 s on 16 vCPUs (AMD EPYC)."]}